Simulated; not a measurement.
{"formula": "V2O5", "space_group": "C2/m", "property": "spin–orbit splittings at the band edges", "method": {"name": "r²SCAN with spin–orbit coupling", "program": "dft", "known_error": "In our tests on 11 semiconductors with no atom heavier than tellurium, r²SCAN's split-off energies were typically 5% under the measured ones (in Carrier and Wei, arXiv:cond-mat/0403409), while its gaps are usually too narrow, and its spin splittings have had only one test against measurement (Sakano et al., arXiv:1205.3005)."}, "notes": ["The bands, and so the gap, were made self-consistent with spin–orbit coupling, with no atom moved.", "The crystal has an inversion, which with time reversal keeps every level twofold, so no band's spins are split.", "Coordinates of k are in the reciprocal axes of the conventional cell.", "The remaining notes are on the crystal's structure and ground state.", "In our tests on thirteen oxides of pentavalent V, the gap in r²SCAN was from 13% narrower than the measured one to 30% wider, and more often wider."], "caution": "The crystal's structure or ground state is in some doubt; see the notes after the results.", "structure": {"cell": {"a": 11.46, "b": 3.545, "c": 4.395, "beta": 90.1}, "sites": [["V", "4i", 0.1483, 0, 0.1108], ["O", "2a", 0, 0, 0], ["O", "4i", 0.1456, 0, 0.4688], ["O", "4i", 0.3186, 0, -0.0035]], "relaxed_in": "r²SCAN", "starting_structure": "a calculated one from the Open Quantum Materials Database"}, "values": {"r²SCAN_gap_without_the_coupling_eV": 2.04, "r²SCAN_gap_with_the_coupling_eV": 2.04, "valence_top_at": "zone-boundary point k = (1, 0, −0.5)", "conduction_bottom_at": "zone-boundary point k = (1, 0, 0)", "valence_spin_splitting_meV": 0, "valence_spin_splitting_coefficient_α_eV_Å": 0, "conduction_spin_splitting_meV": 0, "conduction_spin_splitting_coefficient_α_eV_Å": 0}, "measured": ["Measured on V2O5 (Pmmn): band gap 2.35 eV.", "Measured on V2O5 (Pmmn): band gap 2.3 eV.", "Measured on V2O5 (orthorhombic alpha-V2O5, Pmmn): optical gap 2.47 eV (powder, UV-Vis absorption)."], "ground_state": {"method": "r²SCAN", "program": "dft", "energy_above_hull_meV_per_atom": 13, "magnetic_order": "none"}, "notes_on_the_results": {"notes": ["Without the coupling, neither edge is a threefold level that lies clear of the other bands, so no split-off energy is given.", "The remaining notes are on the crystal's structure and ground state.", "The crystal lies 13 meV per atom above another structure of this formula, one from our own calculations in space group P4/n."]}, "run_times": {"this_property": ["r²SCAN+SOC single point with band energies (7 atoms, 120 k-points, with a search for the band edges over many further k-points): 7 s on 16 vCPUs (AMD EPYC)."]}}